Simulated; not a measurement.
{"formula": "CaFe2Cl6", "space_group": "C2/m", "property": "magnetic ground state among collinear orders", "method": {"name": "r²SCAN+U+rVV10 (U = 2.5 eV on Fe)", "program": "dft", "known_error": "On oxides and halides with a U in our tests, it told rightly whether a magnet has a net moment or is an antiferromagnet in 158 of 184, missed measured ordered moments by 0.3 μB on average, and gave an order to 10 of 11 that really have none. Its competing phases and elements may have used any of our builds. Put on one zero, their energies agreed within 0.13 meV per atom in nine of ten, but about one magnetic run in fifty ended in another state."}, "notes": ["The moments are spins alone, and a site's is that within a sphere whose radius is about 0.4 of its atom's shortest bond.", "A label such as Cl2 counts that element's sites, in the structure's order.", "In our tests on five chlorides and bromides, the gap in r²SCAN with a U was up to 1.5 eV too narrow.", "With a U, an order of the d orbitals can distort a crystal far more than it really does."], "caution": "Some of these results are doubtful; see the notes after them.", "values": {"magnetic_order": "antiferromagnetic", "kind_of_order_is_decided_in_this_method": false, "net_moment_μB_per_formula_unit": 0.0, "site_moments_μB": {"Fe": [3.62, -3.62], "Cl2": [0.06, -0.06], "Cl1": [0.06, -0.06]}, "list_of_orders": [{"order": "the ground state's order (spins opposed in none of the Fe–Fe pairs at 3.73 Å, all at 5.89 Å and none at 6.43 Å)", "energy_meV_per_magnetic_atom": -0.5}, {"order": "parallel spins", "energy_meV_per_magnetic_atom": 0}, {"order": "spins opposed in 1/3 of the Fe–Fe pairs at 3.73 Å, none at 5.89 Å and all at 6.43 Å", "energy_meV_per_magnetic_atom": 0.0}, {"order": "spins opposed in 1/3 of the Fe–Fe pairs at 3.73 Å, all at 5.89 Å and all at 6.43 Å", "energy_meV_per_magnetic_atom": 0.1}, {"order": "spins opposed in all of the Fe–Fe pairs at 3.73 Å, all at 5.89 Å and none at 6.43 Å", "energy_meV_per_magnetic_atom": 1.3}]}, "structure": {"cell": {"a": 6.492, "b": 11.108, "c": 5.892, "beta": 90.05}, "sites": [["Ca", "2a", 0, 0, 0], ["Fe", "4g", 0, 0.3325, 0], ["Cl", "4i", 0.3575, 0, 0.7621], ["Cl", "8j", 0.1764, 0.1802, 0.2387]], "relaxed_in": "r²SCAN+U+rVV10 (U = 2.5 eV on Fe)", "starting_structure": "a calculated one, made by putting other elements into a structure from the Materials Project or the Crystallography Open Database and relaxing it with the learned potential PET-OMat"}, "ground_state": {"method": "r²SCAN+U+rVV10", "program": "dft", "energy_above_hull_meV_per_atom": 29}, "notes_on_the_results": {"notes": ["By their coarse meshes of k-points, the list's energies can be several meV off.", "The crystal's relaxation began in space group P-31m with 9 atoms in the primitive cell, and didn't keep that symmetry.", "The magnetic order is undecided, since the lowest states are too close to rank with confidence. One of them has a net moment of 8.0 μB per formula unit, and the values are for another. Spins are parallel out to 3.73 Å, and opposed in all of the Fe–Fe pairs at 5.89 Å and in none at 6.43 Å. The spins form alternating (001) layers, 5.9 Å apart.", "This is the lowest state found from 19 collinear starts. The list's distances and energies, per Fe, are from rougher runs with fewer k-points, on the structure relaxed from parallel spins. With the full k-points, and relaxed only where that promised a gain, this state lies 0.5 meV per Fe below parallel spins. Relaxing this order promised next to no gain, so its structure is the one to which the parallel start relaxed. The gap depends on the order: in r²SCAN+U+rVV10 and on the same k-points, another state, with a net moment of 8.0 μB per formula unit, has a gap that is 0.08 eV narrower. In the rougher runs, an opposed order at +0.9 meV per Fe has a gap in r²SCAN+U+rVV10 that is 0.34 eV wider than parallel spins'. The list leaves out further states, from +0.2 up.", "The electrons with a U may settle in several states, and this is the lowest that a search found in this cell. The orbitals with a U have less symmetry than the starting structure, and the atoms were free to follow. A run that starts from free atoms' orbitals, with high parallel spins, ends instead in a metal. That lies 169 meV per atom above the lowest state that a search of the orbitals finds, with both on a starting guess that a learned potential had relaxed and DFT hadn't."]}}